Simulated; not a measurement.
{"material": "P-6m2 NbN(10-11) on Fddd TiGe₂(111)", "family": "joints between two conductors", "design": {"substrate": "TiGe2", "film": "NbN P-6m2", "fit": 1}, "method": "One abrupt interface between two stoichiometric slabs in vacuum, at 0 K, with the film strained to the substrate. Indices are on the axes of each space group's standard setting. Each crystal was relaxed beforehand in r²SCAN+rVV10 in VASP. The learned potential PET-MAD ranked its faces and endings, and with D3 chose the arrangement, and but for magnetic metals and some other magnets set the film's thinning and inner displacements and each slab's far face, which DFT holds as they are. r²SCAN+rVV10 in our DFT code (PAW, 480 eV, dipole correction) relaxed up to 6 Å on each side of the interface, and the same atoms of each slab alone, for up to three pairs of endings. The values are those of the pair with the highest work of separation less the cost of its two cuts, which is the potential's less what the bare slabs gain in DFT.", "check_against_measurements": {"summary": "The works were compared with published values for 30 pairs. The 6 pairs of solid elements, whose values rest on estimated surface energies, were 0.27 J/m² off (root mean square), but the 24 of a metal on a carbide, nitride or boride, mostly measured as liquid drops and then raised by 28% (the median by which the solid metals' calculated surface energies exceed their liquids' measured surface tensions), were 1.3 J/m² too high on average, and their differences hardly beat predicting none (1.15 against 1.26 J/m²). The work functions of 41 faces, nearly all of elements, were 0.31 eV off, and 0.11 eV too low on average. Works between other compounds, and the distance, are unchecked. About a fifth of the library was added after this comparison: most of its magnets, ordered alloys and semimetals, every crystal of over 24 atoms, and those with Pr, Nd or a noble gas.", "properties": {"work of separation": {"bar": "missed, with an error in a change of 1.18 J/m², against a bar of 0.45 and 1.44 for predicting no change", "least_change_taken_as_resolved": "1.45 J/m²"}, "contact potential": {"bar": "missed, with an error in a change of 0.41 eV, against a bar of 0.30 and 0.82 for predicting no change", "least_change_taken_as_resolved": "0.45 eV"}}}, "warnings": ["Nothing tests how far the two crystals would react in time, or whether this interface could be grown. Other faces, endings or oxygen contents can give very different values."], "substrate": {"formula": "TiGe2", "space_group": "Fddd", "lattice_lengths_A": [5.016, 8.589, 8.74], "face": "(111)", "cells_in_the_ending": 1, "outer_planes_before_relaxing": "Ge, Ge at 1.0 Å, Ti at 1.3 Å, Ti at 2.3 Å", "on_the_relaxed_bare_face": "each element's outermost atom lies at a depth of 0.0 Å for Ge and 1.1 Å for Ti", "bare_work_function_eV": 4.46}, "film": {"formula": "NbN", "space_group": "P-6m2", "lattice_lengths_A": [2.948, 2.948, 2.873], "face": "(10-11)", "cells_in_the_ending": 1, "outer_planes_before_relaxing": "Nb, N at 0.3 Å, Nb at 1.9 Å, N at 2.2 Å", "on_the_relaxed_bare_face": "each element's outermost atom lies at a depth of 0.0 Å for Nb and 0.3 Å for N", "note": "The lattice lengths are the unstrained crystal's, and the bare levels the strained film's.", "bare_work_function_eV": 3.35}, "fit": "4 cells of NbN(10-11) on 2 of TiGe₂(111), with [1-210] along [01-1], in 48.5 Å² and 92 atoms; the film is strained by +4.3% and +2.6% in the plane and −1.7% along its normal", "values": {"work_of_separation_J_per_m2": 2.88, "shortest_distance_across_A": 2.02, "contact_potential_eV": -1.11}, "standard_errors": {}, "definitions": {"work_of_separation_J_per_m2": "The energy to part the interface into two relaxed slabs, with the film still strained.", "shortest_distance_across_A": "The shortest distance between an atom of the substrate and one of the film.", "contact_potential_eV": "The film's work function less the substrate's, on the bare faces that join."}, "search": ["the learned potential PET-MAD, with D3's dispersion, relaxed 32 placings, and has a work of separation of 3.08 J/m² for this one", "TiGe₂ ends, before relaxing and in one cell of its face, in Ge, Ge at 1.0 Å, Ti at 1.3 Å, Ti at 2.3 Å", "NbN ends, before relaxing and in one cell of its face, in Nb, N at 0.3 Å, Nb at 1.9 Å, N at 2.2 Å"], "other_endings": [], "bonding": "shortest distance across 2.02 Å (N–Ge, the film's atom first); contacts within 1.17 times their covalent radii and 0.7 Å of both atoms' shortest: N–Ge 2.1 per nm² at 2.02 Å, Nb–Ge 16.5 per nm² at 2.68–3.07 Å, Nb–Ti 6.2 per nm² at 2.91–3.17 Å", "structure": {"cell_A": [[-3.708, 4.877, 0.0], [-6.238, -4.877, 0.0], [0.0, 0.0, 38.4]], "symbols": "Ge Ge Ti Ti Ge Ge Ge Ge Ti Ti Ge Ge Ge Ge Ti Ti Ge Ge Ge Ge Ti Ti Ge Ge Ge Ge Ti Ti Ge Ge Ge Ge Ti Ti Ge Ge N Nb N Nb N Nb N Nb N Nb N Nb N Nb N Nb N Nb N Nb N Nb N Nb N Nb N Nb N Nb N Nb N Nb N Nb N Nb N Nb N Nb N Nb N Nb N Nb N Nb N Nb N Nb N Nb", "substrate_atoms": 36, "positions_from_the_learned_potential_A": [[-3.68, 2.63, 7.22], [-2.24, 0.47, 7.86], [-7.37, -2.05, 8.28], [-9.82, -0.05, 9.17], [-3.59, 2.21, 9.67], [-7.37, -0.67, 10.47], [-7.35, -3.29, 10.82], [-3.62, 3.56, 11.84], [-3.63, 0.95, 12.12], [-7.41, -1.98, 13.08], [-1.23, 0.31, 13.42], [-3.73, 2.21, 14.39], [-8.62, -0.52, 14.92], [-7.48, -3.23, 15.6], [-6.13, -1.0, 16.02], [-3.73, 0.97, 16.78], [-3.03, 3.24, 17.84], [-1.34, 0.77, 18.05], [-4.94, -2.24, 7.22], [-7.21, 0.47, 7.86], [-6.1, 2.83, 8.28], [-4.84, -0.05, 9.17], [-4.85, -2.67, 9.67], [-2.4, -0.67, 10.47], [-6.08, 1.59, 10.82], [-4.89, -1.32, 11.84], [-8.6, 0.95, 12.12], [-6.13, 2.89, 13.08], [-6.21, 0.29, 13.42], [-5.01, -2.73, 14.43], [-3.71, -0.47, 14.72], [-6.25, 1.64, 15.6], [-4.97, 3.89, 16.02], [-5.08, -3.97, 17.03], [-3.96, -1.54, 17.65], [-6.08, 0.86, 17.98], [-3.66, -1.13, 31.18], [-7.55, 1.66, 30.92], [-5.26, -2.38, 29.39], [-3.48, -0.99, 29.08], [-6.67, 2.35, 27.5], [-5.21, -2.34, 27.19], [-8.4, 0.99, 25.63], [-6.61, 2.39, 25.31], [-4.24, -1.59, 23.77], [-8.36, 1.02, 23.44], [-5.63, 3.16, 21.86], [-4.18, -1.55, 21.59], [-7.38, 1.79, 20.22], [-7.76, -0.43, 19.66], [-7.7, -2.35, 31.18], [-1.65, 0.44, 30.92], [-3.07, 1.27, 29.39], [-7.53, -2.21, 29.08], [-7.01, -3.75, 27.5], [-3.02, 1.31, 27.19], [-2.5, -0.23, 25.63], [-6.95, -3.71, 25.31], [-2.05, 2.07, 23.74], [-2.45, -0.18, 23.42], [-5.98, -2.95, 21.88], [-2.01, 2.12, 21.5], [-1.48, 0.57, 20.05], [-5.67, 3.08, 19.63], [-5.51, 1.31, 31.18], [-5.7, -0.78, 30.92], [-7.12, 0.06, 29.39], [-5.34, 1.44, 29.08], [-4.81, -0.09, 27.5], [-7.06, 0.09, 27.19], [-6.55, -1.45, 25.63], [-4.76, -0.05, 25.31], [-6.1, 0.85, 23.77], [-6.51, -1.42, 23.43], [-3.77, 0.73, 21.88], [-6.04, 0.88, 21.58], [-5.52, -0.65, 20.14], [-5.86, -2.85, 19.67], [-9.56, 0.09, 31.18], [-3.51, 2.88, 30.92], [-4.93, 3.71, 29.39], [-9.38, 0.22, 29.08], [-8.86, -1.31, 27.5], [-4.87, 3.75, 27.19], [-4.36, 2.21, 25.63], [-8.8, -1.27, 25.31], [-3.9, 4.51, 23.74], [-4.3, 2.25, 23.42], [-7.84, -0.51, 21.88], [-3.85, 4.55, 21.51], [-3.35, 3.04, 20.0], [-3.8, 0.66, 19.64]], "relaxed_positions_A": [[-3.68, 2.63, 7.22], [-2.24, 0.47, 7.86], [-7.37, -2.05, 8.28], [-9.82, -0.05, 9.17], [-3.59, 2.21, 9.67], [-7.37, -0.67, 10.47], [-7.35, -3.29, 10.82], [-3.62, 3.56, 11.84], [-3.63, 0.95, 12.12], [-7.41, -1.96, 13.07], [-1.22, 0.33, 13.46], [-3.71, 2.24, 14.4], [-8.64, -0.46, 14.88], [-7.49, -3.17, 15.64], [-6.13, -0.98, 16.02], [-3.7, 0.93, 16.81], [-3.02, 3.24, 17.82], [-1.31, 0.78, 18.1], [-4.94, -2.24, 7.22], [-7.21, 0.47, 7.86], [-6.1, 2.83, 8.28], [-4.84, -0.05, 9.17], [-4.85, -2.67, 9.67], [-2.4, -0.67, 10.47], [-6.08, 1.59, 10.82], [-4.89, -1.32, 11.84], [-8.6, 0.95, 12.12], [-6.13, 2.9, 13.07], [-6.21, 0.31, 13.45], [-5.01, -2.68, 14.4], [-3.71, -0.44, 14.72], [-6.23, 1.69, 15.63], [-4.99, 3.93, 16.03], [-5.05, -3.96, 17.04], [-3.94, -1.58, 17.65], [-6.06, 0.84, 18.0], [-3.63, -1.13, 31.21], [-7.53, 1.66, 30.94], [-5.24, -2.38, 29.41], [-3.45, -0.99, 29.11], [-6.64, 2.35, 27.53], [-5.18, -2.34, 27.22], [-8.37, 0.99, 25.66], [-6.58, 2.39, 25.34], [-4.22, -1.59, 23.8], [-8.34, 1.02, 23.48], [-5.61, 3.15, 21.9], [-4.16, -1.56, 21.63], [-7.35, 1.79, 20.25], [-7.75, -0.44, 19.71], [-7.67, -2.35, 31.21], [-1.63, 0.44, 30.94], [-3.04, 1.28, 29.41], [-7.5, -2.21, 29.11], [-6.98, -3.75, 27.53], [-2.99, 1.31, 27.22], [-2.47, -0.23, 25.66], [-6.92, -3.71, 25.34], [-2.02, 2.07, 23.77], [-2.42, -0.18, 23.47], [-5.95, -2.95, 21.9], [-1.98, 2.11, 21.55], [-1.47, 0.54, 20.09], [-5.66, 3.07, 19.69], [-5.48, 1.31, 31.21], [-5.67, -0.78, 30.94], [-7.09, 0.06, 29.41], [-5.31, 1.44, 29.11], [-4.79, -0.09, 27.53], [-7.03, 0.1, 27.22], [-6.52, -1.45, 25.66], [-4.73, -0.05, 25.34], [-6.07, 0.85, 23.8], [-6.48, -1.42, 23.47], [-3.74, 0.72, 21.92], [-6.03, 0.88, 21.63], [-5.48, -0.64, 20.18], [-5.81, -2.85, 19.72], [-9.53, 0.09, 31.21], [-3.48, 2.88, 30.94], [-4.9, 3.71, 29.41], [-9.35, 0.23, 29.11], [-8.83, -1.31, 27.53], [-4.84, 3.75, 27.22], [-4.33, 2.21, 25.66], [-8.78, -1.27, 25.34], [-3.88, 4.51, 23.77], [-4.27, 2.25, 23.47], [-7.82, -0.52, 21.9], [-3.83, 4.53, 21.55], [-3.32, 3.02, 20.06], [-3.79, 0.68, 19.72]], "largest_force_eV_per_A": 0.021}, "run_times": ["structure search with the learned potential PET-MAD and D3 (92 atoms): 161 s on 16 vCPUs (AMD EPYC).", "r²SCAN+rVV10 relaxation of a slab in our DFT code, 3 runs (36 to 92 atoms): 71 to 196 s each on 16 vCPUs (Intel Xeon).", "r²SCAN+rVV10 single point of a slab in our DFT code, 3 runs (36 to 92 atoms): 34 to 143 s each on 16 vCPUs (Intel Xeon)."]}